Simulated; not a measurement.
{"film": "amorphous Ta₂O₅", "guest": "Y", "method": "Plane-wave PAW DFT in our DFT code, at Γ, in fixed periodic cells with one added atom of the guest. Many starts were proposed by a learned potential, and r²SCAN found every structure here, with a cutoff of 330 eV, coarse grids and a held total spin. Energies are single points at those structures, with a free spin and the program's search for lower electronic states, in r²SCAN, r²SCAN+rVV10 and PBEsol at 570 eV, and in HSE06 and DD-PBE0 at 510 eV. (The cutoffs are smooth, and the program's warnings quote their upper ends, 10% higher.) Another method may prefer another site, spin or path than r²SCAN's. DD-PBE0 is PBE0 with 1/ε∞ of exact exchange, here 0.23. A full shell with a wide gap was tested for a magnetic state only in r²SCAN. There is no spin–orbit coupling, and no thermal or zero-point term. A cell's highest filled and lowest empty Kohn–Sham levels are given where they lie at the guest, shifted for its images, which can put them outside the gap.", "cells": "The film is modelled by 6 periodic cells, with no surface, which were chosen from 8 for a low energy and a wide gap. First the learned potential PET-MAD-S 1.6 quenched them from the melt at a median rate of about 70 K/ps, with springs to keep hot anions from pairing. r²SCAN, in an earlier build of our DFT code, then aged each by keeping whichever of over 100 local disturbances lowered it, and r²SCAN+rVV10 relaxed it to zero stress. This record uses 3 of them.", "check_against_measurements": "We found no measured energy of solution or charge level to check these against. Ten ions' bonds in silica, two silicate glasses and As₂Se₃ were a mean of 3.7% from those in X-ray absorption, and mostly too long, which missed our mark of 3%. The measured ions have compensating charges nearby, which these lack, and six are in a glass of another composition.", "known_errors": "Cells scatter by a median 0.14 eV, and in 10 trials another seed's first search moved the stablest energy by a mean of 0.15 eV (each about 6% of a typical one), and at worst by 0.65 eV. In cells four times as large, 9 energies at charge +1 moved by a mean of 0.02 eV (about 1%), 16 at +2 by 0.10 eV (2%), and 10 at higher charges by 0.25 eV (5%), and at worst by 0.53 eV. About a tenth of charged sites have a potential that is centred away from the guest, and can be further off. VASP's r²SCAN, at the same structures, differed from 21 energies of solution by a mean of 0.04 eV (1.5%). A search twice as hard found a site over 0.1 eV lower for 16 of 81 charges, and ended that much higher for 3. Real films have rarer and deeper sites, and other defects, than a few small cells do, and their density may differ.", "film_alone": {"atoms_in_a_cell": {"O": 75, "Ta": 30}, "density_g_per_cm3": 7.82, "r²SCAN_permittivity_at_Γ_as_a_median_of_three_cells": {"static": 22.33, "optical": 4.35}, "gap_at_Γ_eV": {"r²SCAN": 3.74, "r²SCAN+rVV10": 3.73, "PBEsol": 3.27, "HSE06": 4.81, "DD-PBE0": 5.39}}, "definitions": "An energy of solution is that of moving one atom from its own crystal (hcp Y, relaxed in each semilocal method on a dense mesh), or from the vacuum, to the lowest site found in a cell. Any electrons go to or from the middle of that method's gap. A real contact sets another Fermi level, and each eV higher adds the charge × 1 eV, so a negative energy needn't mean that the metal dissolves. A charge is the whole cell's, and needn't be the guest's oxidation state. Its images are corrected by Kumagai and Oba's scheme. Charges from 0 to +3 were tried. A learned potential relaxed over 100 starts in a cell, in its voids and its bonds, and at each charge r²SCAN relaxed the lowest few and some others. In cell 1 r²SCAN also started from low sites found there for Ir, Ti and Sn. In cell 2 r²SCAN also started from low sites found there for In, Ru and V. In cell 3 r²SCAN also started from low sites found there for Ru, Ir and W. The guest replaces no atom, so a slow reaction with the film could end lower. A charge has values only if r²SCAN leaves no loose electron, hole or spin in the film in at least half of the cells, though the film's own bonds may take up or give a pair of electrons. A level under 0 or over the gap lies in a band. Two of the film's atoms count as bonded up to 0.33 Å over their covalent radii's sum, unless both are Si, Ge, B or P and they share two or more N, O or C neighbours. A bond is listed as broken or made only if their distance also changes by over 0.5 Å, and a metal's contacts with metals, Si or Ge aren't listed.", "stablest_charge_at_mid-gap": {"r²SCAN": "+3", "r²SCAN+rVV10": "+3", "PBEsol": "+3", "HSE06": "+3", "DD-PBE0": "+3"}, "its_mean_energy_of_solution_eV": {"from_its_crystal": {"r²SCAN": -7.65, "r²SCAN+rVV10": -7.89, "PBEsol": -7.15}, "from_the_free_atom": {"r²SCAN": -11.76, "r²SCAN+rVV10": -12.22, "PBEsol": -11.76, "HSE06": -12.05, "DD-PBE0": -12.01}}, "references'_moments_μB": {"the_free_atom": 1.0, "an_atom_of_its_crystal": {"r²SCAN": 0.7, "r²SCAN+rVV10": 0.6, "PBEsol": 0.0}}, "methods_agree_on": {"the_sign_from_its_crystal": true, "the_sign_from_the_free_atom": true}, "by_charge": {"+3": {"mean_from_its_crystal_eV": {"r²SCAN": -7.65, "r²SCAN+rVV10": -7.89, "PBEsol": -7.15}, "mean_from_the_free_atom_eV": {"r²SCAN": -11.76, "r²SCAN+rVV10": -12.22, "PBEsol": -11.76, "HSE06": -12.05, "DD-PBE0": -12.01}, "r²SCAN_lowest_sites": {"cell 1": {"from_its_crystal_eV": -7.39, "charge_correction_in_that_eV": 0.88, "film's_bonds_changed": "none", "neighbours_Å": "O 2.25, O 2.32, O 2.32, O 2.39, O 2.43, O 2.52, O 2.65, O 2.68", "guest's_Bader_charge_e": 2.32, "cell's_moment_μB": 0, "atoms_within_3.6_Å_of_the_guest_xyz": "O 1.82 0.61 -1.17; O 0.92 -1.91 -0.94; O 0.58 1.78 1.37; O -1.05 2.06 -0.59; O -2.39 0.02 -0.47; O 2.07 -1.00 1.02; O -0.36 0.48 -2.58; O -1.46 -2.24 0.24; Ta -2.05 1.29 -2.16; Ta 2.79 -1.27 -1.10; Ta -1.22 3.10 1.06; Ta -0.46 -3.26 -1.29; Ta 1.51 1.38 -2.90"}, "cell 2": {"from_its_crystal_eV": -8.31, "charge_correction_in_that_eV": 0.75, "film's_bonds_changed": {"broken": {"Ta–O": 7}, "made": {"Ta–O": 9}}, "neighbours_Å": "O 2.23, O 2.27, O 2.31, O 2.35, O 2.36, O 2.37, O 2.39", "guest's_Bader_charge_e": 2.34, "cell's_moment_μB": 0, "atoms_within_3.6_Å_of_the_guest_xyz": "O 0.30 -2.15 0.51; O 2.09 0.66 -0.59; O -1.87 0.66 -1.18; O 0.15 2.13 -0.97; O -1.11 1.25 1.67; O -1.90 -1.14 0.85; O 1.22 0.05 2.05; O 1.08 -1.43 -2.67; O 1.36 2.54 1.44; Ta 0.28 1.72 2.90; Ta 2.05 2.65 -0.83; Ta -1.66 2.72 -1.36; Ta -2.73 0.02 2.18; Ta -1.72 -3.08 0.66"}, "cell 3": {"from_its_crystal_eV": -7.25, "charge_correction_in_that_eV": 0.86, "film's_bonds_changed": "none", "neighbours_Å": "O 2.13, O 2.17, O 2.28, O 2.31, O 2.37, O 2.40, O 2.63, O 2.86", "guest's_Bader_charge_e": 2.27, "cell's_moment_μB": 0, "atoms_within_3.6_Å_of_the_guest_xyz": "O -0.79 -1.55 -1.24; O -0.62 1.35 1.58; O 2.23 -0.45 0.05; O -1.16 1.14 -1.64; O -2.07 -0.80 0.84; O 1.33 1.81 -0.84; O -0.03 -1.25 2.31; O 1.08 -0.29 -2.63; Ta -1.79 0.09 2.55; O 2.09 1.27 1.97; Ta 2.80 1.63 0.24; Ta 0.39 1.76 -2.75; Ta 0.29 -2.12 -2.69; Ta -2.67 -2.12 -0.47; Ta 2.84 -2.18 0.28"}}}}, "charges_with_no_value": {"0": "In r²SCAN an electron lies in the film, away from the guest, in most or all of the cells.", "+1": "In r²SCAN an electron lies in the film, away from the guest, in most or all of the cells.", "+2": "In r²SCAN an electron lies in the film, away from the guest, in most or all of the cells."}, "run_times": ["the guest's starting places, by geometry alone, 3 runs: 16 to 17 s each on 4 vCPUs (Intel Xeon).", "relaxations with a learned potential, and not DFT, 24 runs (106 atoms): 4 to 22 s each on one shared H100.", "relaxations at each charge, in r²SCAN at the searches' cutoff, in our DFT code, 3 runs (106 atoms): 53 to 69 s each on one H100.", "relaxations at each charge, in r²SCAN at the searches' cutoff, in our DFT code, 4 runs (106 atoms): 2 to 607 s each on 4 vCPUs (AMD EPYC 9755).", "relaxations of the film with the guest taken out, in r²SCAN at the searches' cutoff, in our DFT code, 5 runs (105 atoms): 58 to 286 s each on 4 vCPUs (AMD EPYC, AMD EPYC 9755, Intel Xeon).", "single points in r²SCAN, with the search for lower states, in our DFT code, 3 runs (105 atoms): 119 to 281 s each on 8 vCPUs (AMD EPYC 9755).", "single points in r²SCAN, then r²SCAN+rVV10, then PBEsol, with the search for lower states, in our DFT code, 6 runs (105 to 106 atoms): 105 to 811 s each on 8 vCPUs (AMD EPYC, AMD EPYC 9755, Intel Xeon).", "single points in HSE06, then DD-PBE0, with the search for lower states, in our DFT code, 3 runs (105 atoms): 15 to 18 s each on one H200.", "single points in HSE06, then DD-PBE0, with the search for lower states, in our DFT code, 3 runs (106 atoms): 18 to 21 s each on one H100.", "the free atom in r²SCAN, in our DFT code (1 atoms): 145 s on 8 vCPUs (AMD EPYC).", "the free atom in r²SCAN+rVV10, in our DFT code (1 atoms): 207 s on 8 vCPUs (AMD EPYC).", "the free atom in PBEsol, in our DFT code (1 atoms): 84 s on 8 vCPUs (AMD EPYC).", "the free atom in HSE06, in our DFT code (1 atoms): 171 s on 8 vCPUs (AMD EPYC).", "the free atom in DD-PBE0, in our DFT code (1 atoms): 162 s on 8 vCPUs (Intel Xeon).", "the guest's own crystal, relaxed in r²SCAN, in our DFT code (2 atoms): 64 s on 8 vCPUs (AMD EPYC).", "the guest's own crystal, relaxed in r²SCAN+rVV10, in our DFT code (2 atoms): 63 s on 8 vCPUs (AMD EPYC).", "the guest's own crystal, relaxed in PBEsol, in our DFT code (2 atoms): 26 s on 8 vCPUs (AMD EPYC)."]}